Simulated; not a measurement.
{"formula": "In4AsP3", "space_group": "P-43m", "property": "surface energy and band edges", "of": {"face": "(2 1 1)", "terminations": ["half a plane of In2P2, with In2AsP at 1.23 Å beneath it as cut", "half a plane of In2P2, with In2AsP at 1.19 Å beneath it as cut"]}, "method": {"name": "r²SCAN+rVV10 on a slab", "program": "dft"}, "notes": ["The cut leaves half of one plane on each side, and a face that ends in a whole plane can have very different values.", "The cut breaks 7.0 In–P (2.56 Å) and 2.3 In–As (2.61 Å) bonds per nm², for the two new faces together.", "The slab's two sides differ, so its energy and stress are their means, and any pair of numbers is in the order of the terminations.", "The slab is bare and stoichiometric. A learned potential (PET-OMat) chose its cut."], "caution": "Some of these results are doubtful; see the notes after them.", "values": {"mean_surface_energy_J_per_m2": null, "ionisation_energy_eV": null, "electron_affinity_eV": null}, "structure": {"cell": {"a": 5.934}, "sites": [["In", "4e", 0.2539, 0.2539, 0.2539], ["As", "1a", 0, 0, 0], ["P", "3c", 0, 0.5, 0.5]], "relaxed_in": "r²SCAN+rVV10", "starting_structure": "an ordered model of a disordered alloy, made by putting other elements into a structure from the Materials Project or the Crystallography Open Database and relaxing it with the learned potential PET-OMat", "slab": {"atoms": 64, "thickness_A": 19.4, "surface_cell": {"a": 8.39, "b": 10.28, "gamma": 90.0}}}, "ground_state": {"method": "r²SCAN+rVV10", "program": "dft", "energy_above_hull_meV_per_atom": 4, "magnetic_order": "none"}, "notes_on_the_results": {"notes": ["As cut, the slab has an electric field inside, from a polar cut or from charge that passes between its sides, and it wasn't relaxed. Another termination of this face needn't have one. Such a field tilts a slab's levels, and makes its energy depend on its thickness. So its figures are unreliable, and none is given as a value.", "The remaining notes are on the crystal's structure and ground state.", "At its size, the gap in r²SCAN+rVV10 is typically 20 to 40% too narrow, by our tests, and can be under half the real one."], "on_the_method": {"known_error": "None applies, since it gives no value."}}, "run_times": {"this_property": ["The learned potential PET-OMat, first guess at the structure, which DFT may not use (8 atoms): 8 s on 4 vCPUs (AMD EPYC).", "The learned potential PET-OMat, screening and relaxations of candidate slabs, 4 runs (at most 128 atoms): from 24 s (1 face) to 2.8 min (9 faces) on 16 vCPUs, summing to 5.1 min.", "r²SCAN+rVV10 single point, 15 runs (cell with vacuum): from 19 s (40 atoms, 16 k-points) to 5.5 min (64 atoms, 42 k-points) on 16 vCPUs (AMD EPYC), summing to 18 min.", "r²SCAN+rVV10 single point, 7 runs: from 15 s (8 atoms, 180 k-points) to 89 s (8 atoms, 1,134 k-points) on 4 vCPUs (AMD EPYC), summing to 4.4 min.", "r²SCAN+rVV10 relaxation in a fixed cell, 6 runs (cell with vacuum): from 24 s (24 atoms, 12 k-points, 5 steps) to 2.6 min (48 atoms, 8 k-points, 15 steps) on 16 vCPUs (AMD EPYC), summing to 9.4 min.", "r²SCAN+rVV10 single point with band energies, 3 runs (cell with vacuum): from 73 s (40 atoms, 20 k-points, bands at 22 k-points) to 1.9 min (64 atoms, 15 k-points, bands at 18 k-points) on 16 vCPUs (AMD EPYC), summing to 4.8 min.", "r²SCAN+rVV10 single point with band energies (8 atoms, 5×5×5 k-mesh, bands at 1 k-point): 8 s on 4 vCPUs (AMD EPYC).", "HSE06 single point (8 atoms, 5×5×5 k-mesh): 11 s on 16 vCPUs (AMD EPYC).", "HSE06 single point, 3 runs (6 k-points, cell with vacuum): from 4.1 min (24 atoms) to 26 min (48 atoms) on 16 vCPUs (AMD EPYC), summing to 54 min.", "Together these used 25 vCPU-hours.", "These runs were for 6 cuts of its faces together."]}}